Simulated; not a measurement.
{"formula": "AgTiS2", "space_group": "R-3m", "property": "electric field gradients and quadrupole couplings", "method": {"name": "r²SCAN", "program": "dft", "known_error": "In our tests on 74 crystals, 83 quadrupole couplings of various elements lay typically 10% from the measured ones, and within 25% four times in five, though small ones can be far off."}, "notes": ["The gradients are for atoms at rest. Vzz is the tensor's principal value of largest size. A coupling is the size of eQVzz/h, for the isotope's tabulated quadrupole moment Q (Stone, IAEA, INDC(NDS)-0833, 2021)."], "caution": "Some of these results are doubtful; see the notes after them.", "values": {"sites": {"Ag": {"Vzz_1e21_V_per_m2": -16.7, "asymmetry": 0.0}, "Ti": {"Vzz_1e21_V_per_m2": -3.06, "asymmetry": 0.0, "Vzz_axis": "along c", "isotope": "49Ti", "quadrupole_coupling_size_MHz": 18.3, "highest_NQR_line_MHz": 3.92}, "S": {"Vzz_1e21_V_per_m2": 5.06, "asymmetry": 0.0, "isotope": "33S", "quadrupole_coupling_size_MHz": 8.49, "highest_NQR_line_MHz": 4.24}}}, "structure": {"cell": {"a": 3.401, "c": 23.055}, "sites": [["Ag", "3a", 0, 0, 0], ["Ti", "3b", 0, 0, 0.5], ["S", "6c", 0, 0, 0.1043]], "relaxed_in": "r²SCAN", "starting_structure": "a calculated one from the Alexandria database"}, "ground_state": {"method": "r²SCAN", "program": "dft", "energy_above_hull_meV_per_atom": 67, "magnetic_order": "none"}, "notes_on_the_results": {"notes": ["At Ag and S, a coarser mesh of k-points may change the gradient by up to a quarter, or by 0.04 × 10²¹ V/m² where it is small."]}, "run_times": {"this_property": ["r²SCAN single point with electric field gradients, 2 runs (4 atoms): 8 s (5,776 k-points) and 18 s (16,807 k-points) on 16 vCPUs (AMD EPYC)."]}}